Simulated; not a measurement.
{"formula": "Sc4Mn2Ga3C3", "space_group": "C2/c", "property": "electric field gradients and quadrupole couplings", "method": {"name": "r²SCAN", "program": "dft", "known_error": "In our tests on 74 crystals, none a known magnet or with a U, 83 quadrupole couplings lay typically 10% from the measured ones, but small ones can be far off, and in four salts with nearly degenerate d orbitals Fe's Mössbauer splittings were mostly 1.6 to 3 times too large."}, "notes": ["The gradients are for atoms at rest. Vzz is the tensor's principal value of largest size. A coupling is the size of eQVzz/h, for the isotope's tabulated quadrupole moment Q (Stone, IAEA, INDC(NDS)-0833, 2021). A site's number counts its element's sites in the structure's order.", "The gradients are those of the magnetic state, whose order, uneven filling of the orbitals or slight distortion can give a site a gradient or an asymmetry that the structure's symmetry forbids. Where it makes a site's atoms differ, the largest is given. An NQR line leaves out the hyperfine field of that order, which would split it.", "The remaining notes are on the crystal's structure and ground state.", "r²SCAN can give a metal moments that are too large, or that the real one lacks, and can choose the wrong order."], "caution": "Some of these results are doubtful; see the notes after them.", "structure": {"cell": {"a": 9.531, "b": 5.517, "c": 13.717, "beta": 103.57}, "sites": [["Sc", "8f", 0.116, 0.0776, 0.0944], ["Sc", "8f", 0.2152, 0.0851, 0.4057], ["Mn", "8f", 0.0608, 0.4139, 0.925], ["Ga", "4e", 0, 0.8536, 0.25], ["Ga", "8f", 0.1356, 0.4467, 0.2475], ["C", "4c", 0.25, 0.25, 0], ["C", "8f", 0.0786, 0.2639, 0.4998]], "relaxed_in": "r²SCAN", "starting_structure": "a calculated one from the Open Quantum Materials Database"}, "values": {"sites": {"Sc1": {"Vzz_1e21_V_per_m2": 1.11, "asymmetry": 0.62, "isotope": "45Sc", "quadrupole_coupling_size_MHz": 5.9, "highest_NQR_line_MHz": 1.21}, "Sc2": {"Vzz_1e21_V_per_m2": 1.07, "asymmetry": 0.59, "isotope": "45Sc", "quadrupole_coupling_size_MHz": 5.67, "highest_NQR_line_MHz": 1.17}, "Mn": {"Vzz_1e21_V_per_m2": -1.95, "asymmetry": 0.75, "isotope": "55Mn", "quadrupole_coupling_size_MHz": 15.5, "highest_NQR_line_MHz": 4.29}, "Ga1": {"Vzz_1e21_V_per_m2": -12.1, "asymmetry": 0.88, "Vzz_axis": "at 89° to its shortest bond (to Ga)", "isotope": "69Ga", "quadrupole_coupling_size_MHz": 49.9, "highest_NQR_line_MHz": 28.0}, "Ga2": {"Vzz_1e21_V_per_m2": -11.6, "asymmetry": 0.89, "Vzz_axis": "at 89° to its shortest bond (to Ga)", "isotope": "69Ga", "quadrupole_coupling_size_MHz": 48.2, "highest_NQR_line_MHz": 27.1}, "C1": {"Vzz_1e21_V_per_m2": 1.3, "asymmetry": 0.19}, "C2": {"Vzz_1e21_V_per_m2": -0.9, "asymmetry": 0.95}}}, "ground_state": {"method": "r²SCAN", "program": "dft", "energy_above_hull_meV_per_atom": 27, "magnetic_order": "antiferromagnetic"}, "notes_on_the_results": {"notes": ["By Löwdin's projections, Ga1's p orbital along the axis of Vzz holds 1.04 electrons, and the two across it 0.69 each on average; Ga2's p orbital along the axis of Vzz holds 1.02 electrons, and the two across it 0.69 each on average. These counts move charge from anions to cations, so they compare only between sites with like neighbours, and to about 0.03 electron. In our tests such counts followed large changes of a gradient, but not always those of about 10%.", "At Sc1, Sc2, Mn, C1 and C2, a coarser mesh of k-points may change the gradient by up to a quarter, or by 0.04 × 10²¹ V/m² where it is small.", "Where the asymmetry is near 1, Vzz's sign and axis say little."]}, "run_times": {"this_property": ["r²SCAN single point with electric field gradients, 2 runs (24 atoms, spin-polarised): 5.0 min (300 k-points) and 7.7 min (576 k-points) on 16 vCPUs (Intel Xeon).", "r²SCAN single point (24 atoms, 300 k-points, spin-polarised): 2.4 min on 16 vCPUs (AMD EPYC).", "Together these used 4.0 vCPU-hours."]}}